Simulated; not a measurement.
{"film": "amorphous In–Ga–Zn oxide (In:Ga:Zn = 1:1:4)", "defect": "an oxygen vacancy", "method": "Plane-wave PAW DFT in VASP 6.6.1, with the potentials In_d, Ga_d_GW, Zn, O and H, at 450 eV, in a periodic amorphous cell of about 72 metal atoms, made self-consistent at the one k-point (¼, ¼, ¼). Each run begins with a rough one in PBEsol, which in a charged cell gives a BRMIX warning, as it starts from neutral atoms. Every run is a single point at a structure that r²SCAN relaxed in our DFT code, in a cell that a learned potential had quenched. A defect's structure is a minimum from a search about one site. It needn't be the lowest there, nor its charge the stable one. The cell has one defect for about 100 O, and a uniform background cancels any charge. Its O are matched to the perfect film's by the least movement, which also names any vacant site, and a distance from the defect is from the nearest of that site and its H. The O K edge is the absorption of X-rays by one O's 1s electron, in the dipole approximation, as the mean of three polarisations. The cell is made self-consistent, without spin, with a whole 1s electron or half of one taken from that O and from the cell, in the meta-GGA r²SCAN or LAK. With that density held, the empty levels are found at four special k-points. A line's energy is its level, plus the cost in total energy of the whole hole in the same functional, plus one constant for each method, which puts crystalline ZnO's highest peak at 537.6 eV, the median of seven published spectra, which span 1.1 eV. Lines are Gaussians, 1 eV wide at half height, and there are no vibrations or excitations of a second electron. Everything is for 528 to 548 eV. The edge is where the cross-section first reaches 0.25 Mb, the mean energy is weighted by it, and a peak is a maximum that stands out by 3% of the highest. An initial-state shift is the depth of r²SCAN's 1s level with no hole, less the mean in the perfect cell. For that, the levels of the half of the atoms that lie furthest from the defect are aligned with the perfect cell's. The O is the hydroxyl's, or at a vacancy the one within 4 Å whose level the vacancy changes most, up or down. It's compared with the O at the same site of the perfect film. A film's spectrum would be the mean over all its O. The initial-state shifts aren't corrected for the charged defect's periodic images or background. In, Ga and Zn count as bonded to O within 2.65, 2.35 and 2.5 Å, and to H within 2.45, 2.2 and 2.25, and H to O within 1.3.", "film's_making": "The film is modelled by 6 cubic, periodic and stoichiometric cells of 156 atoms, with no surface and no hydrogen of their own. A learned potential cooled each from a melt, at 10 K/ps from 1,900 to 700 K, at no pressure. 2 more of this film's cells were dropped for beginning to crystallise. r²SCAN relaxed the cells to zero pressure, though a cube keeps a shear stress of about 1 GPa, and aged them: it put a vacancy (neutral, and +2) or a proton at each O, or a hydride beside each metal atom, relaxed, undid that and relaxed again, and kept any form that was over 0.04 eV lower with no O–O or metal–metal bond. A wider search can still find lower ones. A sputtered or ALD film isn't made so, and its structure may differ.", "known_errors": "At three sites in r²SCAN with a whole hole, a 3×3×3 mesh in place of the four k-points changed the cross-section by 1% on average, and moved the edge and peaks by at most 0.1 eV, though a faint peak can come or go. No larger cell was tried, and no second code has repeated a spectrum.", "lab_check": "Six measured peaks of crystalline β-Ga₂O₃, In₂O₃ and Mg(OH)₂ were compared with our nearest ones. On the scale that we had fixed beforehand, from the highest peaks of ZnO and MgO, r²SCAN's with a whole hole were 1.0 eV off on average, or 30% of the peaks' spacing, which misses our bar of 15%. That matched different peaks of MgO, so after seeing the spectra we set the scale here on ZnO alone. On it the miss is 0.5 eV (15%) with a whole hole in either functional, which is no fresh test. Half a hole does as well on the oxides, but gives no separate first peak in the hydroxide. The heights weren't checked, and we found no measured spectrum of a film like these or of a defect.", "series": "O K edges: oxygen vacancies in amorphous In–Ga–Zn oxide (In:Ga:Zn = 1:1:4)", "cell": {"name": "cell 5, site 98", "atoms_with_no_defect": "In12 Ga12 Zn48 O84", "side_Å": 12.55, "film's_density_g/cm³": 5.7}, "charge": "+2", "metals_about_the_vacant_site_in_the_perfect_film": "InZn3", "atoms_within_4_Å_of_the_defect_or_described_below,_by_their_numbers_in_this_cell,_xyz_in_Å": "the vacant site: 0.00 0.00 0.00; Zn 51: -1.04 0.68 1.34; O 89: -1.72 0.57 -0.47; Zn 30: -1.15 -1.10 -1.20; Zn 46: 0.75 1.47 -1.38; O 105: -0.39 -1.10 2.13; In 7: 1.05 -2.03 0.84; O 131: 2.04 1.62 -0.06; O 75: -0.37 -2.71 -0.46; O 149: 0.40 1.72 2.40; O 125: 2.32 -1.82 -0.91; O 150: -0.15 -1.20 -3.00; O 141: 2.62 -0.98 1.69; O 94: -0.59 2.01 -2.56; O 82: 2.19 0.71 -2.56; Ga 21: 2.10 2.17 1.70; Zn 29: 0.62 0.03 3.49; O 116: -2.39 1.50 2.51; In 0: 2.07 -1.36 -2.93; In 11: -2.87 2.26 -1.35; Zn 57: -0.62 0.55 -3.88; Ga 18: 3.73 -1.36 0.23", "O": "atom 105", "is": "the most changed O within 4 Å", "neighbours_(and_how_many_O_each_metal_has)": "Zn at 1.96 Å (4 O), Zn at 2.04 Å (4 O), Zn at 2.05 Å (4 O), In at 2.14 Å (5 O)", "from_the_defect_Å": 2.43, "in_the_perfect_film": "Zn at 1.91 Å (4 O), Zn at 2.00 Å (4 O), Zn at 2.11 Å (4 O), In at 2.16 Å (6 O)", "moved_from_there_Å": 0.34, "initial-state_shift_in_r²SCAN_eV": 0.47, "of_which_the_change_from_the_perfect_film_eV": 0.42, "absorption_in_the_perfect_film": {"cross-section_in_Mb_at_every_0.5_eV_from_528_eV": {"r²SCAN, whole hole": "0.00 0.00 0.00 0.00 0.00 0.01 0.03 0.09 0.20 0.34 0.55 0.90 1.21 1.29 1.15 1.08 1.01 0.88 0.71 0.57 0.53 0.50 0.47 0.44 0.42 0.41 0.43 0.43 0.43 0.42 0.41 0.40 0.37 0.34 0.35 0.37 0.39 0.39 0.39 0.42 0.47", "r²SCAN, half a hole": "0.00 0.00 0.00 0.00 0.01 0.03 0.07 0.14 0.21 0.31 0.50 0.76 1.04 1.20 1.23 1.23 1.24 1.23 1.01 0.83 0.76 0.68 0.60 0.53 0.51 0.52 0.54 0.55 0.54 0.52 0.49 0.45 0.40 0.40 0.42 0.44 0.43 0.42 0.46 0.50 0.50", "LAK, whole hole": "0.00 0.00 0.00 0.00 0.00 0.01 0.04 0.11 0.23 0.37 0.60 0.94 1.19 1.22 1.12 1.07 0.97 0.83 0.65 0.51 0.49 0.47 0.44 0.42 0.40 0.40 0.42 0.42 0.41 0.42 0.40 0.39 0.36 0.32 0.33 0.36 0.38 0.38 0.38 0.42 0.47"}, "peaks_in_eV_(and_Mb)": {"r²SCAN, whole hole": "534.4 (1.29)", "r²SCAN, half a hole": "536.2 (1.26), 541.5 (0.55)", "LAK, whole hole": "534.3 (1.24)"}, "edge_eV": {"r²SCAN, whole hole": 532.19, "r²SCAN, half a hole": 532.26, "LAK, whole hole": 532.07}, "mean_energy_eV": {"r²SCAN, whole hole": 538.5, "r²SCAN, half a hole": 538.72, "LAK, whole hole": 538.45}}, "absorption_with_the_defect": {"cross-section_in_Mb_at_every_0.5_eV_from_528_eV": {"r²SCAN, whole hole": "0.00 0.00 0.00 0.00 0.00 0.01 0.03 0.12 0.30 0.48 0.66 0.90 1.10 1.22 1.27 1.22 1.02 0.70 0.51 0.47 0.47 0.47 0.45 0.44 0.42 0.39 0.39 0.41 0.49 0.57 0.57 0.50 0.41 0.36 0.34 0.35 0.36 0.37 0.40 0.43 0.43", "r²SCAN, half a hole": "0.00 0.00 0.00 0.00 0.00 0.03 0.09 0.21 0.32 0.43 0.61 0.79 0.95 1.19 1.40 1.51 1.33 0.96 0.74 0.65 0.62 0.59 0.58 0.57 0.52 0.49 0.48 0.54 0.63 0.70 0.65 0.54 0.46 0.41 0.41 0.42 0.41 0.44 0.49 0.50 0.45", "LAK, whole hole": "0.00 0.00 0.00 0.00 0.00 0.01 0.04 0.15 0.34 0.51 0.71 0.95 1.12 1.22 1.23 1.15 0.91 0.61 0.46 0.45 0.46 0.44 0.41 0.42 0.41 0.38 0.38 0.41 0.49 0.55 0.55 0.48 0.40 0.35 0.33 0.34 0.35 0.36 0.40 0.43 0.42"}, "peaks_in_eV_(and_Mb)": {"r²SCAN, whole hole": "535.0 (1.27), 542.7 (0.58)", "r²SCAN, half a hole": "535.5 (1.51), 542.6 (0.70), 547.3 (0.51)", "LAK, whole hole": "534.8 (1.24), 542.7 (0.56)"}, "edge_eV": {"r²SCAN, whole hole": 531.87, "r²SCAN, half a hole": 531.67, "LAK, whole hole": 531.77}, "mean_energy_eV": {"r²SCAN, whole hole": 538.51, "r²SCAN, half a hole": 538.69, "LAK, whole hole": 538.44}}, "change_from_the_perfect_film_eV": {"edge": {"r²SCAN, whole hole": -0.31, "r²SCAN, half a hole": -0.59, "LAK, whole hole": -0.3}, "mean energy": {"r²SCAN, whole hole": 0.01, "r²SCAN, half a hole": -0.03, "LAK, whole hole": -0.01}}, "run_times": ["r²SCAN ground state, with core levels and field gradients, in VASP, 2 runs (155 to 156 atoms): 602 to 614 s each on 16 vCPUs (AMD EPYC).", "r²SCAN single point with a core hole, and its absorption at that density, in VASP, 2 runs (155 to 156 atoms): 1,798 to 2,436 s each on 16 vCPUs (AMD EPYC).", "r²SCAN single point with half a core hole, and its absorption at that density, in VASP, 2 runs (155 to 156 atoms): 1,742 to 3,455 s each on 16 vCPUs (AMD EPYC).", "LAK single point with a core hole, and its absorption at that density, in VASP, 2 runs (155 to 156 atoms): 1,592 to 3,530 s each on 16 vCPUs (AMD EPYC, Intel Xeon).", "LAK ground state, with core levels and field gradients, in VASP, 2 runs (155 to 156 atoms): 617 to 857 s each on 16 vCPUs (AMD EPYC, Intel Xeon)."]}